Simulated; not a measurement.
{"formula": "Ta2Pd3Se8", "space_group": "Pbam", "property": "point defect", "of": {"defect": "interstitial Ta"}, "method": {"name": "HSE06 supercell at one k-point, with the atoms held where r²SCAN left them after a search in PBEsol, and corrected for its size", "program": "VASP 6.6.1, with our DFT code for the band gap and the permittivities, and pydefect 0.10.1 for the correction"}, "notes": ["Charges from +5 to −3 were calculated, in a supercell of 78 atoms whose images lie 10.7 Å apart. There, at one mean-value k-point, away from Γ, VASP relaxed 28 defect structures with PBEsol, and then, with r²SCAN, the best at each charge that the defect held. A relaxation stops, often at its first step in the second functional, once it is predicted to gain under 4 meV more in the first or 8 meV in the second, and that gain is counted. One that runs out of steps may have up to 50 meV left. The size correction (after Kumagai and Oba) uses a static permittivity of 11.5 to 17.7 by axis.", "Each charge's spin was chosen at a k-point that splits degenerate levels, and in PBEsol unless another came close there, so a higher one may be the true one. Only its likeliest places were calculated, so a lower one may have been missed. Only the nearest neighbours are listed, so longer bonds may be left out."], "caution": "Some of these results are doubtful; see the notes after them.", "values": {"host_band_gap_eV": 1.24, "stable_charges": null, "transition_levels": [{"charges": "+4/+3", "above_valence_band_eV": 0.01, "below_conduction_band_eV": 1.22}, {"charges": "+3/+2", "above_valence_band_eV": 0.41, "below_conduction_band_eV": 0.83}, {"charges": "+2/+1", "above_valence_band_eV": null, "below_conduction_band_eV": null}, {"charges": "+1/0", "above_valence_band_eV": null, "below_conduction_band_eV": null}]}, "structure": {"cell": {"a": 11.053, "b": 15.456, "c": 3.583}, "sites": [["Pd", "2a", 0, 0, 0], ["Pd", "4g", 0.1406, 0.2782, 0], ["Ta", "4h", 0.2007, 0.8769, 0.5], ["Se", "4g", 0.0322, 0.8434, 0], ["Se", "4g", 0.2223, 0.9996, 0], ["Se", "4h", 0.0679, 0.3759, 0.5], ["Se", "4h", 0.2334, 0.7134, 0.5]], "relaxed_in": "r²SCAN", "starting_structure": "a calculated one from the Materials Project"}, "ground_state": {"method": "r²SCAN", "program": "our DFT code", "energy_above_hull_meV_per_atom": 0, "magnetic_order": "none"}, "notes_on_the_results": {"notes": ["VASP then ran HSE06 on seven of the defect's structures and on the perfect cell, with the atoms held. Those are the states that were stable in r²SCAN or might become so, with any other spin that lay lowest in PBEsol but that neither of the two could hold, and the hybrid hasn't tested any other charge. The valence-band top is the perfect cell's highest level, moved by r²SCAN's step from its k-point to the true top, and the gap of 1.2 eV is HSE06's by our DFT code. These values leave out spin–orbit coupling, which narrows the ground state's gap by 0.02 eV.", "As the Fermi level rises through the gap, the defect's charge seems to go from +4 to +3, then +2, then +1, then 0. (+4/+3) lies 0.01 eV above the valence-band top and 1.22 eV below the conduction-band bottom. (+3/+2) lies 0.41 eV above the valence-band top and 0.83 eV below the conduction-band bottom. (+2/+1) isn't settled: at a charge of +1, a further electron may well be held like the one before it, but this method can't show by how much. (+1/0) isn't settled: at a charge of +1, a further electron may well be held like the one before it, but this method can't show by how much. It isn't known whether the defect can turn negative.", "Counting from the valence-band top, the study from r²SCAN's energies, in the same gap, has (+4/+3) at 0.08 eV; (+3/+2) at 0.41 eV; (+2/+1) not settled; (+1/0) not settled. Not all of that study's levels are settled.", "At a charge of +3, with two unpaired electrons and 55% of the atoms' spin on one Ta, it has 5 Se at 2.55 to 2.61 Å and 1 Pd at 2.98 Å. At a charge of +2, with three unpaired electrons and 47% of the atoms' spin on one Ta, it has 5 Se at 2.57 to 2.60 Å and 1 Pd at 3.03 Å. At a charge of +4, with one unpaired electron and 69% of the atoms' spin on one Ta, it has 5 Se at 2.52 to 2.64 Å and 1 Pd at 2.92 Å.", "Where Ta has a partly filled d or f shell, its levels are less sure, since its structures and spins come from semilocal functionals, and a hybrid too can misplace such a shell. That near the valence-band top, and at so high a charge, (+4/+3) may not lie in the gap at all, given the error of the correction for the cell's size.", "These further numbers aren't settled. Another state at a charge of +1 isn't counted, since a carrier has a wide orbital, which in so small a cell gains too much by exchange with itself. If it is counted, then by HSE06's own states, at +5, +4, +3, +2, +1 and 0, the metastable (+1/0) lies 0.22 eV below the conduction-band bottom, (+2/0) lies 0.09 eV below the conduction-band bottom and (+2/+1) lies 0.03 eV inside the conduction band. The energy of so spread an electron depends on the cell. At its one k-point, the perfect crystal's lowest empty level lies 0.23 eV above the conduction-band bottom, and the electron gains up to 0.07 eV by exchange with itself.", "The remaining notes are on the crystal's structure and ground state.", "At its size, the gap in r²SCAN is typically 20 to 40% too narrow, by our tests, and can be under half the real one."], "on_the_method": {"known_error": "This sort of defect wasn't checked systematically, but donors' levels deeper than 0.1 eV were 0.3 eV from measured ones on average, and anion vacancies' 0.5 eV."}}, "run_times": {"this_property": ["Our DFT code, r²SCAN single point (26 atoms, 20 k-points): 28 s on 4 vCPUs (AMD EPYC).", "Our DFT code, HSE06 single point with band energies (26 atoms, 24 k-points, bands at 5 k-points): 6.0 min on 32 vCPUs (AMD EPYC).", "Our DFT code, HSE06 single point (26 atoms, 24 k-points): 4.1 min on 32 vCPUs (AMD EPYC).", "Our DFT code, r²SCAN single point with band energies (26 atoms, 32 k-points, bands at 4 k-points): 44 s on 4 vCPUs (AMD EPYC).", "Our DFT code, r²SCAN DFPT Γ-point phonons, permittivity and Born charges with their ground state (26 atoms, 40 k-points, 144-point k-mesh for the density and further k-points of its own for the field's response): 18 s on one H100 GPU.", "pydefect, finite-size charge corrections, 40 runs: 2 to 4 s each on 4 vCPUs, summing to 1.7 min.", "Its runs, timed or not, include those on the perfect crystal, and the semilocal search for the defect's structures."]}}